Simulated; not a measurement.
{"formula": "Ca2Co12P7", "space_group": "P-6", "property": "orbital make-up of the electronic states", "method": {"name": "r²SCAN, with Löwdin's projections of the states", "program": "our DFT code", "known_error": "In our tests on 61 crystals, our DFT code and VASP agreed within 0.05 eV on a centre and 1 point on a share nine times in ten, but another choice of orbitals often changes a share by 10 to 60% of itself, and typically moves a centre by 0.1 eV, or by 0.3 for an early metal's d and 0.7 for a metal's p."}, "notes": ["Our DFT code projects the states on free atoms' orbitals, made orthogonal by Löwdin's method, and our own script averages over energy, so counts and shares are approximate.", "A shell's centre is the mean energy of the middle 80% of its filled states, over all its element's atoms, and its marks are the means around their 10% and 90% points. Its count includes its share of the bonds, so a formally empty shell has one too.", "Energies are from the Fermi level, and states are counted down to −12 eV, or −17 for P 3p. A shell may have gaps between its marks, so its centre is a mean and needn't be a level. Weight in a distant band can pull a mark far out, and the centre too.", "Densities of states are of both spins, and are converged to about 5%, except beside narrow peaks and in dips. Those at the Fermi level are averaged over about 0.1 eV, so beside a steep edge they take in its tail.", "The rest of the states lies in shells that aren't named, such as most elements' outer s, or in no orbital, as between the atoms. Most metals' empty p shells aren't projected on, so their neighbours' counts and shares take in part of that weight.", "The empty d shell of Ca is projected on for the shares, and not for the counts.", "The d shell of Ca is wide enough to take in part of the neighbours' states, so its weight at the Fermi level can be too high.", "The remaining notes are on the crystal's structure and ground state.", "r²SCAN can give a metal moments that are too large, or that the real one lacks, and can choose the wrong order."], "values": {"filled_shells": {"Co 3d": {"electrons_per_atom": 7.9, "centre_eV": -2.28, "lower_mark_eV": -4.9, "upper_mark_eV": -0.8}, "P 3p": {"electrons_per_atom": 3.9, "centre_eV": -5.3, "lower_mark_eV": -7.2, "upper_mark_eV": -2.5}}, "states_at_the_fermi_level_per_eV_per_atom": 0.23, "mean_states_per_eV_per_atom_in_ranges_from_the_fermi_level": {"−1.5 to 0 eV": 1.08, "−0.3 to 0 eV": 0.34, "0 to 0.3 eV": 0.34, "0 to 1.5 eV": 0.55}, "shares_at_the_fermi_level_percent": {"Co 3d": 72, "P 3p": 15, "Ca 3d": 5, "the rest": 8}, "states_at_the_fermi_level_per_eV_per_atom_of_its_element": {"Ca 3d": 0.11, "Co 3d": 0.29, "P 3p": 0.1}}, "structure": {"cell": {"a": 8.929, "c": 3.592}, "sites": [["Ca", "1a", 0, 0, 0], ["Ca", "1d", "1/3", "2/3", 0.5], ["Co", "3j", 0.093, 0.391, 0], ["Co", "3j", 0.3938, 0.2166, 0], ["Co", "3k", 0.0505, 0.7647, 0.5], ["Co", "3k", 0.5476, 0.1246, 0.5], ["P", "1e", "2/3", "1/3", 0], ["P", "3j", 0.0794, 0.6347, 0], ["P", "3k", 0.264, 0.0428, 0.5]], "relaxed_in": "r²SCAN", "starting_structure": "a measured one from the Crystallography Open Database"}, "ground_state": {"method": "r²SCAN", "program": "our DFT code", "energy_above_hull_meV_per_atom": 0, "magnetic_order": "ferromagnetic"}, "notes_on_the_results": {"notes": ["Within 1.5 eV of the Fermi level the density of states, per eV and atom and averaged over about 0.1 eV, is highest (1.82) at −1.25 eV. Within 1.5 eV of the Fermi level it is lowest (0.23) at the Fermi level."]}, "run_times": {"this_property": ["Our DFT code, r²SCAN single point with density of states, 2 runs (21 atoms, 250 k-points, 1,458-point k-mesh for the density of states, spin-polarised): 2.8 to 2.9 min each on 16 vCPUs (AMD EPYC).", "Of these, the runs added for the analysis of the shells (methods run: r²SCAN) used 45 vCPU-minutes.", "Of these, the runs added for the analysis of the Fermi level (methods run: r²SCAN) used 46 vCPU-minutes.", "A calculation may also rest on runs that weren't added for it."]}}